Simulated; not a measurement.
{"step": "CH3C(O)NC* → CH2C(O)NC* + H*", "face": "Ru(10-15)", "about": "Part of a network of reactions for the thermal atomic layer deposition of Ru on itself. The slab was cut from the crystal at rev-vdW-DF2's lattice (a = 2.711, c = 4.276 Å), and is 7.2 Å thick, with its lowest 50% of atoms held. It has narrow (0001) terraces, between steps of both close-packed sorts. In rev-vdW-DF2's tests of this slab with Cl, CO and an adatom, a finer k-mesh than the energies' moved an energy of adsorption by up to 0.01 eV (0.6%), a wider cell (where the site was the same) by 0.01 eV (0.6%), and more held layers by 0.13 eV (7.0%), where the percentages are of those energies' mean size.", "method": "Plane-wave PAW DFT in our DFT code. rev-vdW-DF2 made the structures and vibrations, from starts that learned potentials proposed, and r²SCAN+rVV10, optB88-vdW and RPBE are single points on those structures. optB88-vdW is close kin to rev-vdW-DF2, so their agreement shows little, and RPBE has no dispersion, so it binds large fragments too weakly. A star marks what is adsorbed. Each fragment is alone in its cell on a clean face, where a film that grows is crowded and rough. Energies are electronic, with no zero-point energy unless they say so. The slab is Ru80, with its lowest 40 atoms held, in a cell of 1.35 nm² by 25 Å, with a dipole correction. Its k-mesh is 2×2 shifted for structures and 3×3 for energies, which are extrapolated from a Gaussian smearing of 0.2 eV. Each energy had a search for lower electronic states. rev-vdW-DF2's also tested for a magnet, and the other methods have spin only where it found one. Wavenumbers are with the slab held still, so by the reduced mass the stretch of a bond to one of its atoms is too low, by up to about half where that atom is much the lighter. Reactants and products are each at their lowest found, and apart, from runs that aren't among those timed here. Atoms count as bonded within 1.22 times the sum of their covalent radii plus 0.1 Å, and hollows of different stacking aren't told apart.", "search": "The learned potential PET-MAD began 18 scans and 40 guesses with the bonds half made, and refined the lowest, which it also tried at 24 other places. Another learned potential climbed from 32 copies of the lowest tops. DFT tried 3 of the lowest paths, and a lower one may exist. Moves between sites and conformers are taken to be faster than the step. One calculator jumped between all these structures, which is the likely cause of any warning on its trajectory's energy.", "known_errors": ["Against 15 barriers of small molecules on Ru, Rh, Ir and NiAl, derived from measurements (three are those of functionals that match molecular beams, one of them RPBE), the mean absolute error was 0.41 eV (46% of the mean size) in rev-vdW-DF2, 0.50 (55%) in r²SCAN+rVV10, 0.35 (39%) in optB88-vdW and 0.16 (18%) in RPBE. On average rev-vdW-DF2 put the 7 from the gas 0.56 eV (77%) too low, the 5 splittings on the surface 0.29 eV (31%) too low and the 3 recombinations 0.28 eV (22%) too high. In rev-vdW-DF2, 29 differences between them of over 0.2 eV (0.87 on average) were 58% off, and 86% had the right sign. So rev-vdW-DF2 missed our pass mark (0.2 eV and 25%, with differences under 50% off and 85% right in sign). RPBE met it. Trends between faces are barely tested. No measured case had a halogen, a precursor or a large ligand, or was on Mo or a silicide.", "A random 162 steps were searched again on PET-MAD alone, about three times as hard and from another seed. In rev-vdW-DF2 its top was over 0.1 eV lower (about 14% of a typical barrier) in 24, and that much higher in 11. Only 10 of the lower ones were converged saddles that lead to the products, and those were at most 0.5 eV lower.", "As a test of the program alone, VASP made r²SCAN+rVV10 single points on the same structures for 1099 steps of smaller fragments without spin. Its barriers differed from our DFT code's by a mean 0.004 eV (0.6% of their mean size), and by at most 0.03."], "outcome": "The top is a saddle that was converged on DFT's forces, with a negative curvature along its mode. DFT relaxations from its two sides gave the structures before and after it. Those could stop at 0.05 eV/Å, so either may be a shelf and no true minimum.", "top_above_the_reactants_eV": {"rev-vdW-DF2": 0.44, "r²SCAN+rVV10": 0.34, "optB88-vdW": 0.55, "RPBE": 0.61, "range": "0.27 eV, 56% of their mean size (0.21 eV without RPBE)"}, "reaction_energy_eV": {"rev-vdW-DF2": -0.24, "r²SCAN+rVV10": -0.39, "optB88-vdW": -0.17, "RPBE": -0.08, "range": "0.31 eV, 141% of their mean size (0.22 eV without RPBE)", "signs": "agree"}, "rates": {"about": "By transition-state theory, at kT/h over the highest in free energy of the top and the two sides, with no tunnelling, diffusion or count of equivalent paths. Where two fragments meet, a constant is per site, and is to be multiplied by both coverages. The adsorbate's atoms vibrate harmonically on a rigid slab, with imaginary modes and those under 50 cm⁻¹ raised to that, which understates the entropy of what is loosely bound.", "°C": [200, 300, 400], "forward": {"rev-vdW-DF2_zero_point_change_to_the_top_eV": -0.16, "rev-vdW-DF2_prefactor_over_the_top_at_300_°C_per_s": "1.5e+12", "log10_rate_constant_per_s": {"rev-vdW-DF2": [9.2, 9.7, 10.1], "r²SCAN+rVV10": [10.2, 10.6, 10.9], "optB88-vdW": [8.0, 8.8, 9.3], "RPBE": [7.4, 8.2, 8.9], "range": [2.8, 2.4, 2.0], "range_without_RPBE": [2.2, 1.8, 1.6]}}, "backward": {"rev-vdW-DF2_zero_point_change_to_the_top_eV": -0.01, "rev-vdW-DF2_prefactor_over_the_top_at_300_°C_per_s": "1.1e+13", "log10_rate_constant_per_s": {"rev-vdW-DF2": [5.9, 7.2, 8.1], "r²SCAN+rVV10": [5.4, 6.8, 7.7], "optB88-vdW": [5.5, 6.8, 7.8], "RPBE": [5.8, 7.1, 8.0], "range": [0.5, 0.4, 0.4], "range_without_RPBE": [0.5, 0.4, 0.4]}}}, "in_rev-vdW-DF2": {"apart": {"CH3C(O)NC*": "C to 4 Ru; N to 1 Ru; O to 1 Ru", "CH2C(O)NC*": "C to 3 Ru; N to 1 Ru; C to 2 Ru; C to 1 Ru; O to 1 Ru", "H*": "H to 2 Ru"}, "along_the_path": {"before": {"eV_against_the_top_on_the_structures_mesh": -0.28, "parting_C4–H5_Å": 1.15, "bonded": "C to 3 Ru; N to 1 Ru; C to 2 Ru; O to 1 Ru"}, "top": {"eV_against_the_top_on_the_structures_mesh": 0.0, "parting_C4–H5_Å": 1.55, "bonded": "C to 3 Ru; N to 1 Ru; C to 1 Ru (×2); H to 1 Ru; O to 1 Ru"}, "after": {"eV_against_the_top_on_the_structures_mesh": -0.47, "parting_C4–H5_Å": 2.56, "bonded": "C to 3 Ru; N to 1 Ru; C to 2 Ru; C to 1 Ru; H to 3 Ru; O to 1 Ru"}}, "at_the_top": {"bonds_to_the_slab_Å": {"C1–Ru(s)": [1.99, 2.06, 2.11], "N2–Ru(s)": [2.45], "C3–Ru(s)": [2.23], "C4–Ru(s)": [2.26], "H5–Ru(s)": [1.71], "O8–Ru(s)": [1.99]}, "own_bonds_Å": {"C1–N2": 1.33, "N2–C3": 1.39, "C3–C4": 1.46, "C4–H6": 1.09, "C4–H7": 1.09, "C3–O8": 1.32}, "bader_charge_e": -1.08, "bader_charges_e": {"C1": 0.07, "N2": -1.08, "C3": 0.96, "C4": -0.09, "H5": -0.05, "H6": 0.07, "H7": 0.07, "O8": -1.02}, "work_function_eV": {"clean": 4.87, "with_it": 4.71}, "d_band_centre_of_the_bonded_atoms_when_clean_eV": -1.45, "largest_move_of_a_slab_atom_Å": 0.15, "wavenumbers_cm-1": "916i 131 169 190 248 279 337 402 415 456 497 608 656 819 863 1007 1071 1192 1248 1281 1401 1722 3020 3114", "structure_Å": "C1 0.00 0.00 0.01; N2 0.70 -0.60 0.97; C3 1.80 -0.01 1.59; C4 2.71 -0.96 2.23; H5 3.42 -1.99 1.32; H6 2.22 -1.78 2.76; H7 3.54 -0.50 2.77; O8 1.93 1.30 1.71; Ru(s) 0.31 1.43 -1.44; Ru(s) 0.59 -1.36 -1.50; Ru(s) -1.87 -0.21 -0.65; Ru(s) 2.89 -1.09 -0.02; Ru(s) 2.65 1.68 -0.11"}}, "run_times": ["a search for a fragment's poses with the learned potential PET-MAD (88 atoms): 1,389 s on 16 vCPUs (Intel Xeon).", "a search for a step's saddles with the learned potential PET-MAD (88 atoms): 1,707 s on 16 vCPUs (Intel Xeon).", "rev-vdW-DF2 search for a saddle and its ends in our DFT code, with the learned potential PET-MAD choosing the steps (88 atoms): 968 s on 16 vCPUs (AMD EPYC).", "rev-vdW-DF2 relaxation of a slab in our DFT code (80 atoms): 45 s on 16 vCPUs (AMD EPYC).", "rev-vdW-DF2 single point on a slab in our DFT code, with a search for lower electronic states, 3 runs (80 to 88 atoms): 31 to 469 s each on 16 vCPUs (AMD EPYC).", "r²SCAN+rVV10 single point on a slab in our DFT code, with a search for lower electronic states, 2 runs (80 to 88 atoms): 170 to 354 s each on 16 vCPUs (AMD EPYC).", "optB88-vdW single point on a slab in our DFT code, with a search for lower electronic states, 2 runs (80 to 88 atoms): 45 to 97 s each on 16 vCPUs (AMD EPYC, Intel Xeon).", "RPBE single point on a slab in our DFT code, with a search for lower electronic states, 2 runs (80 to 88 atoms): 39 to 64 s each on 16 vCPUs (AMD EPYC).", "searches for saddles and their ends with a learned potential, and not DFT (88 atoms): 31 s on one shared H100.", "rev-vdW-DF2 force constants of an adsorbate by finite differences in our DFT code, 2 runs (88 atoms): 1,127 to 1,866 s each on 16 vCPUs (Intel Xeon)."]}